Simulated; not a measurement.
{"formula": "Zr3Co3Zn", "space_group": "Cmcm", "property": "plasma frequency and Fermi velocity", "method": {"name": "r²SCAN", "program": "The DFT code and BoltzTraP2 26.3.1", "known_error": "In our tests on 28 metals, its plasma frequencies missed the measured ones by 13% in the median and were mostly too high, most of all in the magnets Fe and FeSn, at 1.7 and 2.6 times the measured."}, "notes": ["BoltzTraP2 interpolated the bands from 1160 irreducible k-points. The sums over the Fermi surface are at 300 K, without spin–orbit coupling. The plasma frequency is Drude's, unscreened. All electrons are taken to have one mean free path λ, which isn't calculated. Correlations that make electrons heavier are left out.", "The remaining notes are on the crystal's structure and ground state.", "r²SCAN puts the magnetic metals Cr, Fe and Co too low in energy beside many of their compounds, so one that has been made can seem unstable, most of all where that element is among its competing phases."], "values": {"plasma_frequency_eV": 3.23, "rms_fermi_velocity_1e5_m_per_s": 3.23, "resistivity_times_mean_free_path_1e-16_ohm_m2": 16.6, "lowest_plasma_frequency_eV": 2.16, "highest_plasma_frequency_eV": 4.29, "resistivity_times_mean_free_path_along_best_axis_1e-16_ohm_m2": 10.4, "resistivity_times_mean_free_path_along_worst_axis_1e-16_ohm_m2": 29.3}, "structure": {"cell": {"a": 4.01, "b": 9.072, "c": 12.137}, "sites": [["Zr", "4c", 0, 0.0159, 0.25], ["Zr", "8f", 0, 0.3016, 0.1043], ["Co", "4c", 0, 0.7452, 0.25], ["Co", "8f", 0, 0.4059, 0.5939], ["Zn", "4a", 0, 0, 0]], "relaxed_in": "r²SCAN", "starting_structure": "a calculated one from the Alexandria database"}, "ground_state": {"method": "r²SCAN", "program": "dft", "energy_above_hull_meV_per_atom": 82, "magnetic_order": "none"}, "notes_on_the_results": {"notes": ["The plasma frequency is 4.29 eV along a, 2.87 along b and 2.16 along c, with a root mean square of 3.23. On their own k-mesh, these sums have 0.60 states per eV and atom at the Fermi level.", "The resistivity times λ is 10.4 × 10⁻¹⁶ Ω m² along a, 19.6 along b and 29.3 along c, with a harmonic mean of 16.6."]}, "run_times": {"this_property": ["r²SCAN single point with band energies, 8 runs (14 atoms, 240 k-points): from 13 s (bands at 68 k-points) to 36 s (bands at 580 k-points) on 16 vCPUs (AMD EPYC), summing to 3.4 min.", "BoltzTraP2, band interpolation and Boltzmann transport, 4 runs (14 atoms, 10 bands): from 3 s (68 irreducible k-points) to 11 s (1,160 irreducible k-points) on 4 vCPUs (AMD EPYC), summing to 22 s.", "Together these used 55 vCPU-minutes."]}}